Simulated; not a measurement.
{"formula": "La2Ni3Ga", "space_group": "P6_3/mmc", "property": "optical response and colour of a metal", "method": {"name": "r²SCAN", "program": "dft", "known_error": "In our tests on 21 metals, its reflectance near 633 nm missed the measured one by 4 percentage points in the median, but by 19 to 28 in copper, TiN and AuAl₂, and in an earlier test by 38 in VN."}, "notes": ["The spectrum is that of independent particles, without local fields or spin–orbit coupling. The free electrons' damping isn't calculated, but taken as 0.1 eV. The transitions between bands are smeared by 0.1 eV, and their lifetimes, which would smooth peaks and dips, are left out.", "A reflectance is a flat surface's at normal incidence, and the colour is that of its mirror reflection in daylight. They and ε are means over polarisations. The film is free-standing and has that mean ε, and the sunlight is AM1.5G. The sphere is far smaller than the wavelength, and a value for a range is a mean over photon energy. The dip is the lowest clear local minimum from 390 to 750 nm, and its place is only rough.", "These are the figures of the magnetic order that is given, and can change much with that order. The plasma energy and colour can be far off if the moments are false. r²SCAN misplaces the f levels of La, so the transitions from or to them are unreliable.", "The lowest plasmon is taken as the first energy at which ε₁ rises through zero with an ε₂ under 2, or under 5 if that zero is sharp. The strongest peak of energy loss can lie far higher. Over 8 eV ε₁ often grazes zero, so the plasmon can be many eV wide, and another zero could have counted. Its energy hasn't been tested against measurement."], "caution": "The crystal's structure or ground state is in some doubt; see the notes after the results.", "values": {"unscreened_plasma_energy_of_free_electrons_eV": 3.38, "least_unscreened_plasma_energy_over_polarisations_eV": 2.78, "polarisation_of_plasmon_and_onset": "across c", "lowest_plasmon_eV": 11.8, "interband_onset_eV": null, "reflectance_percent": {"450 nm": 52, "550 nm": 62, "633 nm": 61, "650 nm": 61}, "permittivity_at_633_nm": {"ε1": -5.9, "ε2": 23}, "dip_in_reflectance": {"wavelength_nm": 440, "reflectance_percent": 51}, "interband_ε2": {"0.5 eV": 60, "0.75 eV": 49, "1 eV": 52, "1.25 eV": 36, "1.5 eV": 28, "2 eV": 23, "3 eV": 13, "5 eV": 4.7}, "plasmonic_quality_−ε1/ε2_at_633_nm": 0.25, "colour_CIELAB": {"L*": 82, "a*": -3, "b*": 7, "C*": 8}, "sunlight_absorbed_by_an_opaque_piece_percent": 38, "daylight_through_a_10_nm_film_percent": 23, "width_of_hyperbolic_range_eV": 0.0, "absorption_of_a_small_sphere_in_water_um2_per_um3": {"400 to 700 nm": 17, "700 to 1350 nm": 4.5}, "mean_interband_ε2_from_800_to_2500_nm": 44}, "structure": {"cell": {"a": 4.133, "c": 16.426}, "sites": [["La", "4e", 0, 0, 0.1194], ["Ni", "2c", "1/3", "2/3", 0.25], ["Ni", "4f", "1/3", "2/3", 0.5012], ["Ga", "2d", "1/3", "2/3", 0.75]], "relaxed_in": "r²SCAN", "starting_structure": "a calculated one from the Alexandria database"}, "ground_state": {"method": "r²SCAN", "program": "dft", "energy_above_hull_meV_per_atom": 57, "magnetic_order": "ferromagnetic", "kind_of_order_is_decided_in_this_method": false}, "notes_on_the_results": {"notes": ["The free electrons' plasma energy is 3.38 eV (3.6 across c and 2.8 along c). The plasmon is given for light polarised across c, where the crystal conducts best. That polarisation's ε₁ first rises through zero at 0.66 eV, but with an ε₂ of 53 that is too damped to count as a plasmon. The lowest zero that is sharp, or has little loss, is the plasmon at 11.80 eV. By axis, the lowest plasmons are: none under 8 eV (a zero at 0.66 eV is too damped) across c and 6.29 eV (a zero at 0.38 eV is too damped) along c.", "Up to 8 eV, the mean ε₂ of the transitions between bands has a local peak of 4.5 at 7.0 eV. For light polarised across c, the ε₂ of the transitions between bands is already over 1 at 0.3 eV, the lowest energy that is looked at, so no onset is given. A clear window, in which it stays under 1 just above the plasmon, is looked for only where the plasmon lies under 5 eV.", "At 633 nm, depending on the polarisation, it reflects 64% across c and 55% along c, a contrast of 9 points.", "The absorption of a small sphere of it in water has no strong, clear peak between 0.5 and 5 eV, but rises to 97 μm² per μm³ by 5 eV. The sphere's plasmon needs ε₁ near −3.5 and a small ε₂.", "From 2.68 eV to 3.16 eV, ε₁ is negative for one polarisation and positive for another, and that is the widest of several such stretches. But to count as hyperbolic it has to be larger in size than ε₂ in both, and no such range is 0.05 eV wide. Within that stretch it comes nearest at 2.84 eV, where ε is −4.5 + 12i across c and 0.92 + 12i along c.", "The remaining notes are on the crystal's structure and ground state.", "The magnetic order is undecided, since the lowest states are too close to rank with confidence. DFT often gives a metal weak moments that the real one lacks, so this one's may not be real."]}, "run_times": {"this_property": ["r²SCAN single point with independent-particle optics (12 atoms, 432 k-points, 239 bands, k·p interpolation between the k-points, spin-polarised): 2.1 min on 16 vCPUs (AMD EPYC)."]}}